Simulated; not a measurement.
{"formula": "Ba5Pt2O9", "space_group": "P321", "property": "point defect", "of": {"defect": "Ba on Pt's site", "site": ["Pt", "2d", "1/3", "2/3", 0.9001]}, "method": {"name": "HSE06 supercell at one k-point, with the atoms held where r²SCAN left them after a search in PBEsol, and corrected for its size", "program": "VASP 6.6.1, with our DFT code for the band gap and the permittivities, and pydefect 0.10.1 for the correction"}, "notes": ["This Ba has no valence electron left to give once the defect's charge is −2, so at 0 the further holes are on the host's atoms. Only the nearest neighbours are listed, so longer bonds may be left out.", "In such a compound of Pt, HSE06's gap may be too wide as well as too narrow, and the levels' depths err with it.", "The remaining notes are on the crystal's structure and ground state.", "In our tests on compounds of Rh, Ir, Pd, Pt or Au with oxygen or a halogen, the gap in r²SCAN was typically 30 to 50% narrower than HSE06's, which may itself be too wide.", "With spin–orbit coupling a gap in r²SCAN is usually too narrow, so it needn't be nearer the real one than the gap without."], "caution": "The crystal's structure or ground state is in some doubt; see the notes after the results.", "values": {"host_band_gap_eV": 3.67, "stable_charges": [0, -2], "further_charges_may_be_stable": true, "transition_levels": [{"charges": "0/-2", "above_valence_band_eV": 0.87, "below_conduction_band_eV": 2.8}]}, "structure": {"cell": {"a": 10.188, "c": 8.926}, "sites": [["Ba", "1a", 0, 0, 0], ["Ba", "2d", "1/3", "2/3", 0.2466], ["Ba", "3e", 0.6339, 0, 0], ["Ba", "3f", 0.6697, 0, 0.5], ["Ba", "6g", 0.0313, 0.3347, 0.7361], ["Pt", "2c", 0, 0, 0.3458], ["Pt", "2d", "1/3", "2/3", 0.5912], ["Pt", "2d", "1/3", "2/3", 0.9001], ["O", "3f", 0.1484, 0, 0.5], ["O", "6g", 0.0069, 0.8329, 0.2215], ["O", "6g", 0.1718, 0.6497, 0.7458], ["O", "6g", 0.1754, 0.4897, 0.0251], ["O", "6g", 0.1764, 0.4938, 0.4664]], "relaxed_in": "r²SCAN", "starting_structure": "a calculated one from the Materials Project"}, "ground_state": {"method": "r²SCAN", "program": "our DFT code", "energy_above_hull_meV_per_atom": 0, "magnetic_order": "none"}, "notes_on_the_results": {"notes": ["Charges from +2 to −2 were calculated, in a supercell of 96 atoms whose images lie 10.2 Å apart. There, at one mean-value k-point, away from Γ, VASP relaxed 19 defect structures with PBEsol, and then, with r²SCAN, the best at each charge that the defect held. A relaxation stops, often at its first step in the second functional, once it is predicted to gain under 4 meV more in the first or 8 meV in the second, and that gain is counted. One that runs out of steps may have up to 50 meV left. The size correction (after Kumagai and Oba) uses a static permittivity of 16.1 to 19.2 by axis. Of three sites it is on the one that is lowest at a charge of −2, by 0.51 and 0.78 eV in PBEsol. Its other charges were started only there, and on another site its levels may differ.", "VASP then ran HSE06 on four of the defect's structures and on the perfect cell, with the atoms held. Those are the states that were stable in r²SCAN or might become so, and the hybrid hasn't tested any other charge. The valence-band top is the perfect cell's highest level, moved by r²SCAN's step from its k-point to the true top, and the gap of 3.7 eV is HSE06's by our DFT code. These values leave out spin–orbit coupling, which narrows the ground state's gap by 0.12 eV.", "As the Fermi level rises through the gap, the defect's charge goes from 0 to −2. (0/−2) lies 0.87 eV above the valence-band top and 2.80 eV below the conduction-band bottom. It takes more than one electron at once, but there the charge −1 lies 0.04 eV higher, so near that a negative U isn't shown. No positive state was found to be stable in the gap.", "Counting from the valence-band top, the study from r²SCAN's energies, in the same gap, has (0/−1) at 0.39 eV; (−1/−2) at 1.17 eV.", "At a charge of −2, it has 6 O at 2.50 to 2.56 Å, 1 Pt at 2.97 Å and 1 Ba at 3.03 Å, where Pt had 6 O at 2.05 to 2.09 Å, 1 Pt at 2.76 Å and 1 Ba at 3.09 Å. At a charge of 0, it has 6 O at 2.47 to 2.75 Å, where Pt had 6 O at 2.05 to 2.09 Å, and lies 0.5 Å off the site, and one O atom has moved 2.2 Å off its site, and two O have formed a bond of 1.51 Å.", "The remaining notes are on the crystal's structure and ground state.", "The ground state's band edges weren't searched for again with spin–orbit coupling, so its gap with that may be too wide."], "on_the_method": {"known_error": "This sort of defect wasn't checked systematically, but donors' levels deeper than 0.1 eV were 0.3 eV from measured ones on average, and anion vacancies' 0.5 eV."}}, "run_times": {"this_property": ["Our DFT code, r²SCAN single point (48 atoms, 18 k-points): 55 s on 4 vCPUs (AMD EPYC).", "Our DFT code, HSE06 single point with band energies (48 atoms, 18 k-points, bands at 1 k-point): 6.2 min on 32 vCPUs (AMD EPYC).", "Our DFT code, r²SCAN single point with band energies (48 atoms, 36 k-points, bands at 4 k-points): 20 s on 16 vCPUs (AMD EPYC).", "Our DFT code, r²SCAN DFPT Γ-point phonons, permittivity and Born charges with their ground state (48 atoms, 3×3×3 k-mesh, further k-points of its own for the field's response): 7.3 min on 16 vCPUs (AMD EPYC).", "pydefect, finite-size charge corrections, 26 runs: 2 to 7 s each on 4 vCPUs, summing to 86 s.", "Its runs, timed or not, include those on the perfect crystal, and the semilocal search for the defect's structures."]}}